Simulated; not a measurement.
{"formula": "NH4NO3", "space_group": "P-42_1m", "property": "band gap", "method": {"name": "HSE06, without phonons or spin–orbit coupling, but for the values that name the coupling", "program": "dft", "known_error": "In our tests on crystals of molecules or rare-gas atoms, HSE06's gap was 2 to 4.6 eV narrower than our G₀W₀'s and 3.8 narrower than one measured band gap, though 0.3 above one edge of absorption."}, "notes": ["The nitrate ion also absorbs light near 4.1 eV, by an excitation within the ion, which a band gap leaves out (in water at 303 nm: Holliman et al., 2017, Sci. Rep. 7, 11105)."], "structure": {"cell": {"a": 5.568, "c": 4.716}, "sites": [["N", "2a", 0, 0, 0], ["N", "2c", 0, 0.5, 0.4553], ["H", "8f", 0.0256, 0.1482, 0.8737], ["O", "2c", 0, 0.5, 0.1923], ["O", "4e", 0.3615, 0.8615, 0.4121]], "relaxed_in": "r²SCAN+rVV10", "starting_structure": "a calculated one from the Materials Project"}, "values": {"band_gap_eV": 5.19, "gap_type": "indirect", "valence_top_at": "A", "conduction_bottom_at": "M", "least_direct_gap_eV": 5.62, "least_direct_gap_at": "Z", "band_gap_with_spin_orbit_eV": 5.19}, "ground_state": {"method": "r²SCAN+rVV10", "program": "dft", "energy_above_hull_meV_per_atom": 209, "band_gap_eV": 3.67, "magnetic_order": "none"}, "notes_on_the_results": {"notes": ["Spin–orbit coupling doesn't change the gap in r²SCAN on this structure, and so is taken not to change HSE06's.", "The remaining notes are on the crystal's structure and ground state.", "Another structure of this formula, one from the Materials Project in space group P1, made of separate H₂O and N₂O groups, lies 97 meV per atom below the crystal."]}, "run_times": {"this_property": ["HSE06 single point with band energies (18 atoms, 36 k-points, bands at 6 k-points): 7 s on 16 vCPUs (AMD EPYC).", "r²SCAN single point, 2 runs (18 atoms): 12 s (72 k-points) and 19 s (250 k-points) on 4 vCPUs (Intel Xeon).", "r²SCAN single point with band energies, 2 runs (18 atoms, 72 k-points): 19 s (bands at 33 k-points) and 23 s (bands at 62 k-points) on 4 vCPUs (Intel Xeon).", "r²SCAN+SOC single point with band energies (18 atoms, 72 k-points, with a search for the band edges over many further k-points): 24 s on 16 vCPUs (Intel Xeon).", "Together these used 13 vCPU-minutes.", "Of these, the runs added for a study of the band edges with spin–orbit coupling (methods run: r²SCAN, r²SCAN+SOC) used 11 vCPU-minutes.", "A calculation may also rest on runs that weren't added for it."]}}